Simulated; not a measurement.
{"series": "CH3C(N)NH*, on the clean faces of conductors", "what_changes": "the face", "about": "These values are gathered from the members' own records, and the series may have further members that aren't given here. A pair of members is compared in the methods that have both. The methods disagree on it if two put it in opposite orders, each by more than any stated margin, and it's otherwise too close to tell if one is within that margin. Signs are counted likewise. A percentage is null where the mean size is within the margin. Agreement between methods doesn't show that they're right.", "quantities": [{"quantity": "the energy of 2 CH4(g) + 2 NH3(g) → CH3C(N)NH* + 5 H2(g), in eV", "methods_and_checks": ["Plane-wave PAW DFT. rev-vdW-DF2 made the structures and vibrations, from starts that learned potentials proposed, and r²SCAN+rVV10, optB88-vdW and RPBE are single points on those structures. optB88-vdW is close kin to rev-vdW-DF2, so their agreement shows little, and RPBE has no dispersion, so it binds large fragments too weakly. A star marks what is adsorbed. Each fragment is alone in its cell on a clean face, where a film that grows is crowded and rough. Energies are electronic, with no zero-point energy unless they say so. Against 9 binding energies of H, O and small molecules on Ru, Rh and Ir, derived from measurements, the mean absolute error was 0.33 eV (29% of the mean size) in rev-vdW-DF2, 0.49 (43%) in r²SCAN+rVV10, 0.33 (29%) in optB88-vdW and 0.29 (25%) in RPBE. In rev-vdW-DF2, all of them were too strong. RPBE's error is mostly that of NH₃ and two alkanes, which it binds too weakly or not at all. In rev-vdW-DF2, 7 differences between them of over 0.2 eV (0.61 on average) were 25% off, and 100% had the right sign. So rev-vdW-DF2 missed our pass mark (0.2 eV and 25%, with differences under 50% off and 85% right in sign). Trends between faces are barely tested. No measured case had a halogen, a precursor or a large ligand, or was on Mo or a compound."], "members": [{"member": "Co(0001)", "rev-vdW-DF2": 1.68, "r²SCAN+rVV10": 1.8, "optB88-vdW": 1.65, "RPBE": 3.24}, {"member": "CoAl(110)", "rev-vdW-DF2": 1.28, "r²SCAN+rVV10": 1.45, "optB88-vdW": 1.22, "RPBE": 2.82}], "agreement": {"margin": 0.05, "all methods but RPBE": {"on_each_member's_sign": {"agree": 2, "disagree": 0}, "on_each_pair's_order": {"agree": 1, "disagree": 0}}, "all methods": {"on_each_member's_sign": {"agree": 2, "disagree": 0}, "on_each_pair's_order": {"agree": 1, "disagree": 0}}, "r²SCAN+rVV10 against rev-vdW-DF2": {"on_each_member's_sign": {"agree": 2, "disagree": 0}, "on_each_pair's_order": {"agree": 1, "disagree": 0}, "mean_difference": 0.145, "mean_absolute_difference_as_percent_of_the_mean_size": 9.8, "mean_absolute_difference_in_changes_between_members_as_percent_of_their_mean_size": 12.5}, "optB88-vdW against rev-vdW-DF2": {"on_each_member's_sign": {"agree": 2, "disagree": 0}, "on_each_pair's_order": {"agree": 1, "disagree": 0}, "mean_difference": -0.045, "mean_absolute_difference_as_percent_of_the_mean_size": 3.0, "mean_absolute_difference_in_changes_between_members_as_percent_of_their_mean_size": 7.5}, "RPBE against rev-vdW-DF2": {"on_each_member's_sign": {"agree": 2, "disagree": 0}, "on_each_pair's_order": {"agree": 1, "disagree": 0}, "mean_difference": 1.55, "mean_absolute_difference_as_percent_of_the_mean_size": 104.7, "mean_absolute_difference_in_changes_between_members_as_percent_of_their_mean_size": 5.0}}}]}